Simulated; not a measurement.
{"formula": "RbLaCdTe3", "space_group": "Cmcm", "property": "effective masses", "method": {"name": "r²SCAN+rVV10 without spin–orbit coupling or phonons, as the bare bands' conductivity masses, averaged over each edge's carriers at 300 K", "program": "The DFT code and BoltzTraP2 26.3.1", "known_error": "In our tests against HSE06 with spin–orbit coupling, r²SCAN's mean masses were 8% off for the electrons of 12 semiconductors and 13% off for the holes of nine, which were mostly too light."}, "notes": ["A carrier's mass is the harmonic mean over directions.", "The distance to the next band is the least at one k-point, among the states within 0.1 eV of the edge.", "Spin–orbit coupling on its heavy atoms can change the masses markedly.", "The remaining notes are on the crystal's structure and ground state.", "The gap in r²SCAN+rVV10 is typically 20 to 30% too narrow, by our tests.", "With spin–orbit coupling a gap in r²SCAN+rVV10 is usually too narrow, so it needn't be nearer the real one than the gap without."], "structure": {"cell": {"a": 4.642, "b": 15.897, "c": 12.172}, "sites": [["Rb", "4c", 0, 0.2498, 0.25], ["La", "4a", 0, 0, 0], ["Cd", "4c", 0, 0.5371, 0.25], ["Te", "4c", 0, 0.9278, 0.25], ["Te", "8f", 0, 0.3653, 0.558]], "relaxed_in": "r²SCAN+rVV10", "starting_structure": "a calculated one, made by putting other elements into a structure from the Materials Project or the Crystallography Open Database and relaxing it with the learned potential PET-OMat"}, "values": {"electron_mass_mₑ": 0.61, "electron_masses_by_direction_mₑ": {"along a": 0.35, "along c": 0.88, "along b": 1.0}, "electron_density_of_states_mass_mₑ": 0.83, "effective_density_of_conduction_states_at_300_K_per_cm3": 1.9e+19, "conduction_bottom_at": "Γ", "distance_to_the_next_conduction_band_eV": 0.14, "hole_mass_mₑ": 0.77, "hole_masses_by_direction_mₑ": {"along a": 0.34, "along b": 1.5, "along c": 4.0}, "hole_density_of_states_mass_mₑ": 1.2, "effective_density_of_valence_states_at_300_K_per_cm3": 3.1e+19, "valence_top_at": "Γ", "distance_to_the_next_valence_band_eV": 0.0}, "ground_state": {"method": "r²SCAN+rVV10", "program": "dft", "energy_above_hull_meV_per_atom": 0, "magnetic_order": "none"}, "run_times": {"this_property": ["r²SCAN+rVV10 single point with band energies, 6 runs (12 atoms, 24 k-points): from 12 s (bands at 34 k-points) to 44 s (bands at 320 k-points) on 16 vCPUs (Intel Xeon), summing to 3.0 min.", "BoltzTraP2, band interpolation and Boltzmann transport (12 atoms, 9 bands, 632 irreducible k-points): 12 s on 4 vCPUs (Intel Xeon).", "Together these used 49 vCPU-minutes."]}}